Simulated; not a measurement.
{"formula": "NaYSiO4", "space_group": "Pnma", "property": "dielectric response", "method": {"name": "r²SCAN perturbation theory, at 0 K", "program": "dft", "known_error": "In our tests against measurements, in r²SCAN, electronic permittivities of main-group and closed-shell compounds were typically 4% too high (65 crystals), and static ones under 20 were 4% off (85, mostly measured at room temperature)."}, "notes": ["The indices and the reflectance, at normal incidence, hold well below the gap and above the vibrations, and the polarisability is by Clausius and Mossotti's relation. A single permittivity is a mean over directions, and the single index and the reflectance follow from the mean electronic permittivity. The principal indices are listed lowest first, and the birefringence is their spread.", "Tensors have x along a and y in the plane of a and b, and a Born tensor is that of the atom at its site's listed position, with a row for each direction of the field. An element's sites are numbered in the structure's order.", "The listed frequencies are harmonic, at Γ and transverse, with each degenerate set given once. Stability away from Γ wasn't calculated.", "The remaining notes are on the crystal's structure and ground state.", "The gap in r²SCAN is typically 20 to 30% too narrow, by our tests."], "caution": "The crystal's structure or ground state is in some doubt; see the notes after the results.", "structure": {"cell": {"a": 11.157, "b": 6.413, "c": 5.125}, "sites": [["Na", "4a", 0, 0, 0], ["Y", "4c", 0.2197, 0.25, 0.499], ["Si", "4c", 0.401, 0.25, 0.9367], ["O", "4c", 0.038, 0.25, 0.6698], ["O", "4c", 0.388, 0.25, 0.2498], ["O", "8d", 0.1704, 0.552, 0.2971]], "relaxed_in": "r²SCAN", "starting_structure": "a measured one from the Crystallography Open Database"}, "values": {"static_permittivity": 7.78, "electronic_permittivity": 2.87, "ionic_permittivity": 4.91, "refractive_index": 1.7, "principal_refractive_indices": [1.67, 1.7, 1.716], "birefringence": 0.046, "reflectance_below_the_gap": 0.067, "electronic_polarisability_Å3_per_formula_unit": 8.41, "static_permittivity_tensor": [[7.97, 0, 0], [0, 8.66, 0], [0, 0, 6.73]], "electronic_permittivity_tensor": [[2.94, 0, 0], [0, 2.89, 0], [0, 0, 2.79]], "born_charges_e": [{"site": "Na", "mean": 1.06, "tensor": [[1.05, -0.12, -0.02], [-0.1, 0.98, -0.04], [0.01, -0.05, 1.15]]}, {"site": "Y", "mean": 3.68, "tensor": [[3.86, 0, -0.15], [0, 3.87, 0], [-0.03, 0, 3.3]]}, {"site": "Si", "mean": 3.05, "tensor": [[3.3, 0, -0.19], [0, 2.89, 0], [0.14, 0, 2.94]]}, {"site": "O1", "mean": -1.94, "tensor": [[-3.06, 0, 0.04], [0, -1.36, 0], [0.11, 0, -1.4]]}, {"site": "O2", "mean": -1.85, "tensor": [[-1.83, 0, 0.51], [0, -1.31, 0], [0.51, 0, -2.42]]}, {"site": "O3", "mean": -1.99, "tensor": [[-1.67, 0.3, 0.32], [0.31, -2.53, 0.29], [0.38, 0.24, -1.78]]}], "infrared_active_frequencies_cm-1": [133, 147, 158, 177, 181, 184, 188, 190, 198, 231, 237, 247, 263, 269, 281, 293, 299, 316, 328, 329, 401, 450, 459, 467, 516, 528, 570, 603, 800, 833, 834, 918, 937, 966, 1035], "permittivity_that_each_adds": [0.04, 0.02, 0.0, 0.08, 0.58, 0.0, 0.24, 0.26, 0.06, 0.37, 0.05, 0.02, 0.2, 0.08, 0.25, 0.25, 0.4, 0.3, 0.08, 0.45, 0.1, 0.07, 0.05, 0.18, 0.0, 0.01, 0.11, 0.07, 0.23, 0.0, 0.02, 0.16, 0.13, 0.03, 0.02], "other_optical_frequencies_cm-1": [89, 94, 107, 149, 150, 150, 162, 166, 178, 180, 186, 205, 216, 222, 225, 226, 237, 269, 274, 296, 306, 314, 319, 323, 339, 390, 397, 408, 415, 430, 465, 519, 520, 530, 553, 571, 625, 805, 811, 818, 839, 851, 899, 901, 952, 978], "highest_polar_longitudinal_frequency_cm-1": 1060}, "measured": ["Measured on NaYSiO4 (hexagonal): refractive index 1.804 (at 589 nm, along c).", "Measured on NaYSiO4 (phase not stated): refractive index 1.832 (at 589 nm, middle principal value).", "Measured on NaYSiO4 (phase not stated): refractive index 1.804 (at 589 nm, least principal value)."], "ground_state": {"method": "r²SCAN", "program": "dft", "energy_above_hull_meV_per_atom": 0, "magnetic_order": "none"}, "notes_on_the_results": {"notes": ["Of the 4.91 that the ions add to the mean permittivity, 0.58 comes from the vibration at 181 cm⁻¹ (kinetic energy 40% Na, 29% O and 25% Y), 0.45 from that at 329 cm⁻¹ (61% O and 28% Y) and 0.40 from that at 299 cm⁻¹ (62% Na and 30% O). The polar vibrations' mean frequency, weighted by what each adds and taken over inverse squares, is 264 cm⁻¹.", "The lowest optical vibration's kinetic energy is 74% Y and 18% O, and the highest one's 58% O and 41% Si.", "The structure's symmetry forbids piezoelectricity.", "The remaining notes are on the crystal's structure and ground state.", "The crystal's relaxation began in space group Pna2_1 with 28 atoms in the primitive cell, and ended within 0.03 Å of the higher symmetry of space group Pnma.", "Learned potentials relaxed some other structures of this formula and put them higher, and DFT didn't calculate them, so one may still be lower."]}, "run_times": {"this_property": ["r²SCAN DFPT Γ-point phonons, permittivity and Born charges with their ground state (28 atoms, 24 k-points, further k-points of its own for the field's response): 1.8 min on 16 vCPUs (Intel Xeon)."]}}